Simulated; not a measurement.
{"material": "amorphous SiO₂/largely crystalline HfO₂ with an oxide layer of 75% P and 25% La", "family": "dipole layers between amorphous silica and largely crystalline hafnia", "design": {"dopant": "La", "codopant": "P", "share": 75}, "added_cations_1e14_per_cm2": {"La": 1.81, "P": 5.44}, "method": "Learned potentials made this structure. NEP89 quenched the two films, and PET-MAD relaxed them, and then, with every mass set to 25 u, melted the middle of the stack at 5000 K, held it at 3200 K for 4.5 ps, cooled it to 1400 K in 9 ps and then to 100 K, and relaxed it. r²SCAN at 500 eV (PAW, Γ point, dipole correction) then relaxed it for up to 12 steps, towards 0.12 eV/Å. Atoms tagged 0 stayed where the potentials put them, and those tagged 2 moved as one body. The undoped stacks' and crystalline oxides' values were calculated beforehand in the DFT code, with the same PAW files. A threshold shift is the vacuum step of a blank, which is the same stack with a layer of HfO₂, less this stack's. In trials with P alone, no chain of bonds joined the silica to the hafnia in 3 of 16 cells. The shift of such a cell is that of two separate faces with the oxide between them, and not of a bonded gate stack.", "check_against_measurements": "This method missed its check: for six elements, differences between mean shifts were 0.32 V off, where 0.25 was allowed and predicting no change gives 0.44. That supports a large change's direction, and not its size. The other quantities are unchecked. No measured shift was compared for P.", "limits": "There is no silicon channel, gate metal or fixed charge, and the layer was put at the interface by hand. The potentials have no explicit long-range electrostatics. PET-MAD's energies favour large dipoles more than r²SCAN's do, so it probably exaggerates differences between layers. The slab's free faces can set its gap. The melt's height is fixed by an assumed volume for each oxide, which the added thickness mostly repeats.", "note": "This is one small glass. Its step scatters from glass to glass by 0.6 to 1.2 V, depending on the layer, so only the mean of many is a prediction. A state's shares are as the DFT code divides it among the atoms, and another division would give other shares.", "zero_of_the_shifts": "The blank only adds HfO₂ to HfO₂, which should shift nothing, yet its vacuum step lies 0.26 ± 0.05 V from that of the stack with no layer, for an unknown cause. So the zero of these shifts is unsure by about that much, and those from the blank were mostly more negative than the measured ones.", "threshold_shift_of_all_cells_V": {"mean": -0.51, "standard_error": 0.103, "cells": 127, "mean_from_the_stack_with_no_layer": -0.246}, "r2SCAN": {"vacuum_step_hafnia_less_silica_eV": -0.857, "slab_gap_eV": 4.358, "highest_filled_state_shares": {"O": 0.95, "Si": 0.0, "Hf": 0.05, "P": 0.0, "La": 0.0}, "lowest_empty_state_shares": {"O": 0.4, "Si": 0.0, "Hf": 0.6, "P": 0.0, "La": 0.0}, "threshold_shift_V": -0.141, "largest_force_left_eV_per_angstrom": 0.078, "dopants": {"La": {"effective_coordination_number": 6.11, "oxygen_bond_angstrom": 2.467, "share_of_its_oxygens_on_Si": 0.2, "share_of_its_oxygens_on_Hf": 0.4}, "P": {"effective_coordination_number": 3.88, "oxygen_bond_angstrom": 1.537, "share_of_its_oxygens_on_Si": 0.25, "share_of_its_oxygens_on_Hf": 0.5}}, "Si_O_Si_bridges": 44, "oxygens_on_one_Si": 8, "O_O_bonds": 0}, "structure_from_the_learned_potentials": {"cell_angstrom": [10.5, 10.5, 30.0], "elements": "O O Si Si Si Si O Si O O O Si O O O O O O O O Si Si Si Si O O O O O O O Si O O O O O O Si O Si O O O Si Si Si Si O O Si Si Si O O O Si O O O O O O Si Si Si O O O O O O Hf O O O Hf O Hf O O Hf Hf O Hf O O O O Hf O Hf Hf O O O O O O O O O O O O O O O O Hf O O Hf Hf O Hf O O O O Hf Hf Hf O Hf Hf Hf Hf O O O O O O Hf O O O O Hf Hf O O Hf O P O P O O O O O O O O P O La P O O La O P O O O O P", "tags": "01000011111001110101001001000010001001101101101111101111101100010011000011211122222122212221112211222121211111121222211212121221121122211211212111111111111111111111111111", "positions_angstrom": [[1.488, 1.186, 6.842], [2.476, 3.014, 11.766], [5.208, 3.607, 6.186], [2.001, 6.512, 8.407], [0.108, 1.765, 7.536], [2.524, 10.424, 6.616], [0.725, 4.116, 13.539], [8.938, 5.301, 10.544], [3.7, 1.482, 9.883], [3.201, 0.207, 12.068], [5.483, 4.604, 12.543], [10.142, 4.735, 7.836], [2.964, 9.984, 8.135], [4.785, 2.092, 12.326], [4.545, 9.532, 10.128], [6.539, 3.463, 9.647], [0.076, 7.246, 5.042], [7.194, 2.639, 12.099], [6.92, 10.474, 6.054], [5.679, 9.487, 12.499], [5.449, 0.636, 6.388], [6.545, 5.991, 6.328], [5.909, 5.654, 11.437], [3.738, 6.014, 6.051], [5.057, 3.62, 7.802], [7.408, 5.459, 10.895], [7.717, 6.801, 5.572], [5.443, 2.107, 5.709], [2.614, 6.814, 5.218], [1.752, 9.341, 5.684], [9.339, 10.373, 10.224], [5.653, 4.68, 8.866], [9.348, 0.839, 7.027], [1.266, 7.563, 7.411], [6.9, 0.797, 10.105], [9.539, 5.99, 7.016], [3.376, 6.123, 7.636], [3.38, 8.093, 12.022], [9.739, 7.442, 12.226], [9.103, 8.836, 6.157], [4.195, 9.465, 11.733], [0.38, 1.557, 9.127], [10.342, 3.314, 7.056], [0.303, 1.349, 11.661], [5.874, 3.082, 12.965], [9.23, 7.217, 5.972], [3.447, 1.728, 11.499], [7.272, 2.333, 10.517], [4.958, 5.476, 10.102], [9.162, 4.626, 9.119], [2.283, 4.187, 12.905], [4.172, 0.146, 9.013], [2.137, 7.175, 11.556], [9.563, 6.776, 10.739], [8.403, 8.302, 12.672], [0.778, 7.947, 12.136], [6.854, 8.43, 12.048], [7.96, 9.428, 8.251], [2.28, 5.671, 12.178], [9.778, 6.221, 13.357], [6.523, 4.466, 5.76], [3.907, 4.44, 5.623], [3.986, 0.092, 5.868], [7.805, 9.988, 9.749], [1.427, 7.761, 5.794], [8.323, 10.082, 6.825], [5.994, 7.07, 12.17], [2.147, 7.07, 9.917], [5.176, 6.732, 5.861], [1.083, 5.178, 8.447], [6.45, 5.825, 7.978], [5.37, 0.556, 8.008], [7.668, 1.939, 20.911], [5.563, 5.585, 21.291], [7.523, 4.248, 23.136], [7.216, 6.632, 16.67], [5.773, 9.674, 19.533], [9.147, 5.597, 21.212], [7.524, 8.029, 24.514], [0.528, 6.782, 22.933], [4.023, 4.254, 23.145], [5.774, 5.364, 23.419], [4.022, 8.032, 24.52], [9.378, 8.144, 20.836], [5.774, 0.12, 23.427], [0.524, 4.253, 23.145], [9.273, 1.483, 24.907], [5.817, 2.875, 21.143], [2.272, 1.488, 24.914], [4.023, 2.784, 24.538], [5.774, 1.485, 24.905], [0.435, 6.937, 20.866], [7.698, 7.146, 20.858], [3.906, 5.767, 19.163], [2.274, 9.18, 24.951], [2.273, 3.932, 24.958], [4.101, 0.48, 19.309], [2.218, 2.834, 21.1], [9.27, 3.928, 24.956], [0.526, 9.507, 23.135], [4.016, 1.535, 22.952], [4.14, 8.501, 19.308], [2.272, 6.738, 24.898], [0.653, 2.981, 19.108], [7.522, 1.53, 22.95], [9.39, 3.409, 17.393], [2.282, 0.306, 21.222], [5.768, 0.326, 21.279], [8.908, 6.248, 18.468], [5.696, 4.331, 19.685], [6.455, 2.174, 17.101], [4.011, 6.783, 22.934], [0.492, 1.589, 20.828], [0.525, 8.03, 24.519], [5.776, 9.176, 24.946], [2.274, 0.126, 23.432], [7.524, 9.503, 23.128], [0.574, 0.412, 19.122], [4.039, 3.192, 19.392], [4.022, 9.507, 23.135], [2.457, 9.768, 19.366], [0.523, 2.783, 24.539], [2.264, 4.253, 19.65], [9.275, 6.733, 24.887], [9.494, 4.323, 19.286], [9.273, 5.364, 23.419], [2.273, 5.37, 23.423], [4.057, 1.764, 20.874], [5.922, 8.163, 21.002], [5.776, 3.93, 24.957], [7.53, 3.631, 19.385], [2.033, 8.108, 20.51], [5.772, 6.736, 24.885], [0.525, 1.535, 22.952], [7.523, 2.781, 24.535], [2.412, 5.62, 21.284], [9.228, 0.547, 21.351], [9.272, 9.173, 24.944], [0.662, 5.557, 19.411], [10.438, 1.62, 17.553], [9.275, 0.12, 23.428], [3.074, 0.57, 15.258], [7.522, 6.777, 22.931], [4.059, 7.085, 20.8], [2.73, 4.547, 17.459], [9.829, 4.658, 13.24], [5.205, 4.632, 17.392], [2.053, 0.367, 16.342], [3.188, 3.919, 14.176], [2.042, 1.756, 17.151], [7.481, 8.297, 18.779], [6.026, 3.052, 14.554], [9.603, 4.363, 11.725], [7.217, 0.889, 19.214], [3.881, 6.778, 16.743], [2.374, 9.729, 17.326], [7.55, 6.897, 18.1], [9.424, 2.978, 20.873], [3.972, 2.744, 15.932], [10.035, 1.28, 10.436], [8.566, 0.785, 17.145], [6.191, 10.197, 17.454], [7.488, 4.16, 16.143], [6.628, 6.163, 19.154], [3.916, 5.554, 17.525], [7.221, 8.72, 10.509], [8.883, 2.316, 10.21], [0.538, 0.333, 16.016], [8.819, 4.091, 14.169], [7.112, 0.895, 17.616]]}, "structure_after_r2SCAN": {"cell_angstrom": [10.5, 10.5, 30.0], "elements": "O O Si Si Si Si O Si O O O Si O O O O O O O O Si Si Si Si O O O O O O O Si O O O O O O Si O Si O O O Si Si Si Si O O Si Si Si O O O Si O O O O O O Si Si Si O O O O O O Hf O O O Hf O Hf O O Hf Hf O Hf O O O O Hf O Hf Hf O O O O O O O O O O O O O O O O Hf O O Hf Hf O Hf O O O O Hf Hf Hf O Hf Hf Hf Hf O O O O O O Hf O O O O Hf Hf O O Hf O P O P O O O O O O O O P O La P O O La O P O O O O P", "tags": "01000011111001110101001001000010001001101101101111101111101100010011000011211122222122212221112211222121211111121222211212121221121122211211212111111111111111111111111111", "positions_angstrom": [[1.488, 1.186, 6.842], [2.492, 2.994, 11.709], [5.208, 3.607, 6.186], [2.001, 6.512, 8.407], [0.108, 1.765, 7.536], [2.524, 10.424, 6.616], [0.808, 4.087, 13.538], [9.0, 5.294, 10.547], [3.654, 1.479, 9.821], [3.243, 0.198, 12.036], [5.558, 4.567, 12.566], [10.142, 4.735, 7.836], [2.964, 9.984, 8.135], [4.854, 2.076, 12.134], [4.592, 9.542, 10.116], [6.567, 3.458, 9.6], [0.076, 7.246, 5.042], [7.269, 2.614, 12.033], [6.92, 10.474, 6.054], [5.732, 9.474, 12.49], [5.449, 0.636, 6.388], [6.545, 5.991, 6.328], [5.982, 5.625, 11.465], [3.738, 6.014, 6.051], [5.057, 3.62, 7.802], [7.484, 5.374, 10.965], [7.717, 6.801, 5.572], [5.443, 2.107, 5.709], [2.614, 6.814, 5.218], [1.752, 9.341, 5.684], [9.373, 10.371, 10.203], [5.653, 4.68, 8.866], [9.348, 0.839, 7.027], [1.266, 7.563, 7.411], [6.923, 0.781, 10.077], [9.539, 5.99, 7.016], [3.376, 6.123, 7.636], [3.45, 8.072, 11.988], [9.8, 7.417, 12.237], [9.103, 8.836, 6.157], [4.249, 9.456, 11.724], [0.422, 1.539, 9.117], [10.342, 3.314, 7.056], [0.272, 1.39, 11.655], [5.924, 3.013, 12.87], [9.23, 7.217, 5.972], [3.453, 1.711, 11.434], [7.304, 2.322, 10.451], [5.017, 5.468, 10.134], [9.156, 4.646, 9.104], [2.356, 4.142, 12.882], [4.172, 0.146, 9.013], [2.203, 7.142, 11.562], [9.591, 6.781, 10.74], [8.468, 8.276, 12.693], [0.844, 7.903, 12.144], [6.916, 8.412, 12.073], [7.96, 9.428, 8.251], [2.376, 5.64, 12.181], [9.844, 6.165, 13.328], [6.523, 4.466, 5.76], [3.907, 4.44, 5.623], [3.986, 0.092, 5.868], [7.835, 9.974, 9.754], [1.427, 7.761, 5.794], [8.323, 10.082, 6.825], [6.074, 7.046, 12.179], [2.171, 7.048, 9.919], [5.176, 6.732, 5.861], [1.083, 5.178, 8.447], [6.45, 5.825, 7.978], [5.37, 0.556, 8.008], [7.602, 1.627, 20.632], [5.485, 5.268, 21.003], [7.432, 3.908, 22.844], [7.056, 6.41, 16.382], [5.692, 9.351, 19.247], [9.053, 5.271, 20.899], [7.432, 7.689, 24.222], [0.437, 6.443, 22.641], [3.932, 3.914, 22.853], [5.683, 5.025, 23.127], [3.93, 7.692, 24.228], [9.296, 7.806, 20.548], [5.682, -0.219, 23.135], [0.432, 3.913, 22.853], [9.182, 1.144, 24.615], [5.746, 2.554, 20.854], [2.181, 1.148, 24.622], [3.932, 2.444, 24.246], [5.682, 1.146, 24.613], [0.352, 6.611, 20.582], [7.607, 6.824, 20.584], [3.835, 5.46, 18.887], [2.182, 8.841, 24.659], [2.182, 3.593, 24.666], [4.018, 0.159, 19.004], [2.152, 2.513, 20.822], [9.178, 3.589, 24.664], [0.435, 9.167, 22.843], [3.924, 1.195, 22.66], [4.059, 8.181, 19.033], [2.181, 6.398, 24.606], [0.597, 2.646, 18.829], [7.431, 1.191, 22.658], [9.343, 3.054, 17.122], [2.204, -0.026, 20.921], [5.669, -0.001, 20.987], [8.802, 5.839, 18.048], [5.628, 4.014, 19.403], [6.423, 1.852, 16.872], [3.92, 6.443, 22.642], [0.42, 1.254, 20.54], [0.434, 7.691, 24.227], [5.684, 8.836, 24.654], [2.182, -0.214, 23.14], [7.432, 9.163, 22.836], [0.502, 0.079, 18.833], [3.969, 2.869, 19.102], [3.93, 9.168, 22.843], [2.374, 9.438, 19.063], [0.432, 2.444, 24.247], [2.191, 3.929, 19.37], [9.183, 6.394, 24.595], [9.434, 3.99, 19.006], [9.182, 5.024, 23.127], [2.182, 5.031, 23.131], [3.985, 1.437, 20.58], [5.842, 7.846, 20.716], [5.685, 3.59, 24.665], [7.461, 3.322, 19.091], [1.937, 7.784, 20.204], [5.68, 6.396, 24.593], [0.434, 1.196, 22.66], [7.432, 2.442, 24.243], [2.328, 5.297, 20.995], [9.15, 0.225, 21.057], [9.181, 8.834, 24.652], [0.58, 5.232, 19.128], [10.393, 1.287, 17.265], [9.184, -0.22, 23.136], [3.074, 0.268, 15.014], [7.43, 6.437, 22.639], [3.974, 6.769, 20.518], [2.673, 4.239, 17.182], [9.918, 4.609, 13.184], [5.144, 4.339, 17.134], [2.019, 0.062, 16.06], [3.289, 3.768, 14.102], [2.019, 1.414, 16.919], [7.463, 7.976, 18.512], [6.056, 2.832, 14.443], [9.766, 4.344, 11.653], [7.158, 0.55, 18.953], [3.811, 6.487, 16.479], [2.279, 9.388, 17.019], [7.47, 6.598, 17.802], [9.361, 2.655, 20.592], [4.006, 2.408, 15.792], [10.047, 1.286, 10.406], [8.522, 0.427, 16.89], [6.143, 9.872, 17.174], [7.48, 3.949, 15.979], [6.559, 5.864, 18.872], [3.846, 5.259, 17.249], [7.289, 8.702, 10.531], [8.903, 2.309, 10.098], [0.517, 0.078, 15.679], [8.87, 4.006, 14.043], [7.072, 0.56, 17.359]]}, "run_times": ["melt and quench of 2 cells with the learned potential PET-MAD, 64 runs (170 atoms): 2,454 to 5,757 s each on 4 vCPUs (AMD EPYC, Intel Xeon).", "r²SCAN relaxation, 128 runs (170 atoms): 108 to 1,222 s each on 16 vCPUs (AMD EPYC, Intel Xeon).", "HSE06 single point, 4 runs (170 atoms): 408 to 921 s each on 16 vCPUs (AMD EPYC, Intel Xeon)."]}